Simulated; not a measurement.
{"series": "Core levels after adsorption of MgCp2 on the metals, nitrides and oxides that meet in selective deposition", "what_changes": "the surface", "about": "These values are gathered from the members' own records, and the series may have further members that aren't given here. A pair of members is compared in the methods that have both. The methods disagree on it if two put it in opposite orders, each by more than any stated margin, and it's otherwise too close to tell if one is within that margin. Signs are counted likewise. A percentage is null where the mean size is within the margin. Agreement between methods doesn't show that they're right.", "quantities": [{"quantity": "Mg 2p3/2 binding energy from the Fermi level, in eV", "methods_and_checks": ["Plane-wave PAW DFT in VASP 6.6.1, as the difference of total energies with and without a core hole, corrected on a surface for the hole's periodic images. Each functional takes the same structure, which r²SCAN+rVV10 in our DFT code relaxed, mostly from a learned potential's proposal. Each element's binding energies are tied to one measured line, so the functionals' agreement on their size shows little, and it's their changes between members that test them. The runs have a frozen core, and on our test molecules r²SCAN's 2p shifts of Al, Si, P and S were on average 6 to 7% larger than all-electron PySCF's, by up to 0.6 eV, and some metals' were off by as large a share or more. A small shift whose initial- and final-state parts nearly cancel can be off by a larger one. A member with unlike atoms of an element gives the sort that its note names. Unless the quantity names an element, that atom can be of another element from one member to the next, as the one that binds comes first. Outside metals each face has its own zero, its vacuum level, so a change of binding energy between faces includes that of their potentials, and spectra wouldn't show it as it stands. Members can differ in their site and coverage, and their own records have the known errors."], "members": [{"member": "bare Cu(111)", "note": "2p3/2 of Mg in MgCp2, bonded to 4 C, and to 4 Cu of the surface; its own record has a doubt; its sort is unchecked against measurements", "r²SCAN": 50.02, "RPBE": 50.01, "PBEsol": 49.89}, {"member": "bare Co(0001)", "note": "2p3/2 of Mg in MgCp2, bonded to 3 C, and to 3 Co of the surface; its own record has a doubt; its sort is unchecked against measurements", "r²SCAN": 50.14, "RPBE": 50.06, "PBEsol": 49.93}, {"member": "bare Ru(0001)", "note": "2p3/2 of Mg in MgCp2, bonded to 2 C, and to 4 Ru of the surface; its own record has a doubt; its sort is unchecked against measurements", "r²SCAN": 49.74, "RPBE": 49.73, "PBEsol": 49.63}, {"member": "Ru(0001), with a quarter layer of O in hcp hollows (2×2)", "note": "2p3/2 of Mg in MgCp2, bonded to 6 C, and to O of the surface; its own record has a doubt; its sort is unchecked against measurements", "r²SCAN": 50.65, "RPBE": 50.63, "PBEsol": 50.45}, {"member": "bare Mo(110)", "note": "2p3/2 of Mg in MgCp2, bonded to 4 C, and to 3 Mo of the surface; its own record has a doubt; its sort is unchecked against measurements", "r²SCAN": 49.79, "RPBE": 49.77, "PBEsol": 49.71}, {"member": "Mo(110), with half a layer of O in threefold hollows (2×1)", "note": "2p3/2 of Mg in MgCp2, bonded to 6 C, and to 2 O of the surface; its own record has a doubt; its sort is unchecked against measurements", "r²SCAN": 50.72, "RPBE": 50.68, "PBEsol": 50.48}, {"member": "bare W(110)", "note": "2p3/2 of Mg in MgCp2, bonded to 2 C, and to 4 W of the surface; its own record has a doubt; its sort is unchecked against measurements", "r²SCAN": 49.78, "RPBE": 49.77, "PBEsol": 49.69}, {"member": "bare TiN(100)", "note": "2p3/2 of Mg in MgCp2, bonded to 6 C, and to N of the surface; its own record has a doubt; its sort is unchecked against measurements", "r²SCAN": 51.62, "RPBE": 51.44, "PBEsol": 51.26}], "agreement": {"margin": 0.1, "all methods": {"on_each_member's_sign": {"agree": 8, "disagree": 0}, "on_each_pair's_order": {"agree": 23, "disagree": 0, "too_close_to_tell": 5}}, "RPBE against r²SCAN": {"on_each_member's_sign": {"agree": 8, "disagree": 0}, "on_each_pair's_order": {"agree": 23, "disagree": 0, "too_close_to_tell": 5}, "mean_difference": -0.0462, "mean_absolute_difference_as_percent_of_the_mean_size": 0.1, "mean_absolute_difference_in_changes_between_members_as_percent_of_their_mean_size": 7.9}, "PBEsol against r²SCAN": {"on_each_member's_sign": {"agree": 8, "disagree": 0}, "on_each_pair's_order": {"agree": 23, "disagree": 0, "too_close_to_tell": 5}, "mean_difference": -0.178, "mean_absolute_difference_as_percent_of_the_mean_size": 0.4, "mean_absolute_difference_in_changes_between_members_as_percent_of_their_mean_size": 15.0}}}, {"quantity": "shift from free MgCp2's Mg bonded to 10 C, in eV", "methods_and_checks": ["Plane-wave PAW DFT in VASP 6.6.1, as the difference of total energies with and without a core hole, corrected on a surface for the hole's periodic images. Each functional takes the same structure, which r²SCAN+rVV10 in our DFT code relaxed, mostly from a learned potential's proposal. Each element's binding energies are tied to one measured line, so the functionals' agreement on their size shows little, and it's their changes between members that test them. The runs have a frozen core, and on our test molecules r²SCAN's 2p shifts of Al, Si, P and S were on average 6 to 7% larger than all-electron PySCF's, by up to 0.6 eV, and some metals' were off by as large a share or more. A small shift whose initial- and final-state parts nearly cancel can be off by a larger one. A member with unlike atoms of an element gives the sort that its note names. Unless the quantity names an element, that atom can be of another element from one member to the next, as the one that binds comes first. Outside metals each face has its own zero, its vacuum level, so a change of binding energy between faces includes that of their potentials, and spectra wouldn't show it as it stands. Members can differ in their site and coverage, and their own records have the known errors."], "members": [{"member": "bare Cu(111)", "note": "2p3/2 of Mg in MgCp2, bonded to 4 C, and to 4 Cu of the surface; counted from free MgCp2's Mg bonded to 10 C; its own record has a doubt; its sort is unchecked against measurements", "r²SCAN": -1.79, "RPBE": -1.9, "PBEsol": -1.69}, {"member": "bare Co(0001)", "note": "2p3/2 of Mg in MgCp2, bonded to 3 C, and to 3 Co of the surface; counted from free MgCp2's Mg bonded to 10 C; its own record has a doubt; its sort is unchecked against measurements", "r²SCAN": -1.51, "RPBE": -1.68, "PBEsol": -1.47}, {"member": "bare Ru(0001)", "note": "2p3/2 of Mg in MgCp2, bonded to 2 C, and to 4 Ru of the surface; counted from free MgCp2's Mg bonded to 10 C; its own record has a doubt; its sort is unchecked against measurements", "r²SCAN": -1.88, "RPBE": -1.92, "PBEsol": -1.69}, {"member": "Ru(0001), with a quarter layer of O in hcp hollows (2×2)", "note": "2p3/2 of Mg in MgCp2, bonded to 6 C, and to O of the surface; counted from free MgCp2's Mg bonded to 10 C; its own record has a doubt; its sort is unchecked against measurements", "r²SCAN": -0.8, "RPBE": -0.87, "PBEsol": -0.75}, {"member": "bare Mo(110)", "note": "2p3/2 of Mg in MgCp2, bonded to 4 C, and to 3 Mo of the surface; counted from free MgCp2's Mg bonded to 10 C; its own record has a doubt; its sort is unchecked against measurements", "r²SCAN": -2.24, "RPBE": -2.31, "PBEsol": -2.05}, {"member": "Mo(110), with half a layer of O in threefold hollows (2×1)", "note": "2p3/2 of Mg in MgCp2, bonded to 6 C, and to 2 O of the surface; counted from free MgCp2's Mg bonded to 10 C; its own record has a doubt; its sort is unchecked against measurements", "r²SCAN": -0.85, "RPBE": -0.93, "PBEsol": -0.87}, {"member": "bare W(110)", "note": "2p3/2 of Mg in MgCp2, bonded to 2 C, and to 4 W of the surface; counted from free MgCp2's Mg bonded to 10 C; its own record has a doubt; its sort is unchecked against measurements", "r²SCAN": -1.97, "RPBE": -2.06, "PBEsol": -1.89}, {"member": "bare TiN(100)", "note": "2p3/2 of Mg in MgCp2, bonded to 6 C, and to N of the surface; counted from free MgCp2's Mg bonded to 10 C; its own record has a doubt; its sort is unchecked against measurements", "r²SCAN": -2.33, "RPBE": -2.45, "PBEsol": -2.33}, {"member": "β-Si₃N₄(0001) with 6.0 NH₂ and 6.0 NH per nm²", "note": "2p3/2 of Mg in MgCp2, bonded to 7 C, and to N of the surface; counted from free MgCp2's Mg bonded to 10 C; its own record has a doubt; its sort is unchecked against measurements", "r²SCAN": -1.94, "HSE06": -1.91, "PBEsol": -1.99}, {"member": "hydroxylated α-Al₂O₃(0001), with 15.3 bridging OH per nm²", "note": "2p3/2 of Mg in MgCp2, bonded to 3 C, and to 3 O of the surface; counted from free MgCp2's Mg bonded to 10 C; its own record has a doubt; its sort is unchecked against measurements", "r²SCAN": -2.84, "HSE06": -2.77, "PBEsol": -2.86}, {"member": "hydroxylated monoclinic HfO₂(-111), with 2.3 terminal OH and 2.3 bridging OH per nm²", "note": "2p3/2 of Mg in MgCp2, bonded to 6 C, and to 2 O of the surface; counted from free MgCp2's Mg bonded to 10 C; its own record has a doubt; its sort is unchecked against measurements", "r²SCAN": -1.26, "HSE06": -1.2, "PBEsol": -1.33}, {"member": "amorphous SiO₂ with 4.1 OH per nm²", "note": "2p3/2 of Mg in MgCp2, bonded to 6 C, and to 2 O of the surface; counted from free MgCp2's Mg bonded to 10 C; its own record has a doubt; its sort is unchecked against measurements", "r²SCAN": -0.4, "HSE06": -0.35, "PBEsol": -0.48}, {"member": "α-cristobalite SiO₂(101) with 4.9 single silanols per nm²", "note": "2p3/2 of Mg in MgCp2, bonded to 7 C, and to O of the surface; counted from free MgCp2's Mg bonded to 10 C; its own record has a doubt; its sort is unchecked against measurements", "r²SCAN": -0.26, "HSE06": -0.21, "PBEsol": -0.29}], "agreement": {"margin": 0.1, "all methods": {"on_each_member's_sign": {"agree": 13, "disagree": 0}, "on_each_pair's_order": {"agree": 71, "disagree": 0, "too_close_to_tell": 7}}, "PBEsol against r²SCAN": {"on_each_member's_sign": {"agree": 13, "disagree": 0}, "on_each_pair's_order": {"agree": 71, "disagree": 0, "too_close_to_tell": 7}, "mean_difference": 0.0292, "mean_absolute_difference_as_percent_of_the_mean_size": 4.6, "mean_absolute_difference_in_changes_between_members_as_percent_of_their_mean_size": 11.3}, "RPBE against r²SCAN": {"on_each_member's_sign": {"agree": 8, "disagree": 0}, "on_each_pair's_order": {"agree": 24, "disagree": 0, "too_close_to_tell": 4}, "mean_difference": -0.0937, "mean_absolute_difference_as_percent_of_the_mean_size": 5.6, "mean_absolute_difference_in_changes_between_members_as_percent_of_their_mean_size": 6.7}, "HSE06 against r²SCAN": {"on_each_member's_sign": {"agree": 5, "disagree": 0}, "on_each_pair's_order": {"agree": 10, "disagree": 0}, "mean_difference": 0.052, "mean_absolute_difference_as_percent_of_the_mean_size": 3.9, "mean_absolute_difference_in_changes_between_members_as_percent_of_their_mean_size": 1.3}}}, {"quantity": "C 1s binding energy from the Fermi level, in eV", "methods_and_checks": ["Plane-wave PAW DFT in VASP 6.6.1, as the difference of total energies with and without a core hole, corrected on a surface for the hole's periodic images. Each functional takes the same structure, which r²SCAN+rVV10 in our DFT code relaxed, mostly from a learned potential's proposal. Each element's binding energies are tied to one measured line, so the functionals' agreement on their size shows little, and it's their changes between members that test them. The runs have a frozen core, and on our test molecules r²SCAN's 2p shifts of Al, Si, P and S were on average 6 to 7% larger than all-electron PySCF's, by up to 0.6 eV, and some metals' were off by as large a share or more. A small shift whose initial- and final-state parts nearly cancel can be off by a larger one. A member with unlike atoms of an element gives the sort that its note names. Unless the quantity names an element, that atom can be of another element from one member to the next, as the one that binds comes first. Outside metals each face has its own zero, its vacuum level, so a change of binding energy between faces includes that of their potentials, and spectra wouldn't show it as it stands. Members can differ in their site and coverage, and their own records have the known errors."], "members": [{"member": "bare Cu(111)", "note": "1s of C in MgCp2, bonded to H and 2 C, and to Cu of the surface; its own record has a doubt; its sort is unchecked against measurements", "r²SCAN": 283.77, "RPBE": 283.79, "PBEsol": 283.83}, {"member": "bare Co(0001)", "note": "1s of C in MgCp2, bonded to H and 2 C, and to 2 Co of the surface; its own record has a doubt; its sort is unchecked against measurements", "r²SCAN": 284.63, "RPBE": 284.64, "PBEsol": 284.72}, {"member": "bare Ru(0001)", "note": "1s of C in MgCp2, bonded to H and 2 C, and to 3 Ru of the surface; its own record has a doubt; its sort is unchecked against measurements", "r²SCAN": 284.93, "RPBE": 284.93, "PBEsol": 285.03}, {"member": "Ru(0001), with a quarter layer of O in hcp hollows (2×2)", "note": "1s of C in MgCp2, bonded to H and 2 C, and to Ru of the surface; its own record has a doubt; its sort is unchecked against measurements", "r²SCAN": 283.46, "RPBE": 283.53, "PBEsol": 283.6}, {"member": "bare Mo(110)", "note": "1s of C in MgCp2, bonded to H and 2 C, and to 3 Mo of the surface; its own record has a doubt; its sort is unchecked against measurements", "r²SCAN": 284.94, "RPBE": 284.96, "PBEsol": 285.08}, {"member": "Mo(110), with half a layer of O in threefold hollows (2×1)", "note": "1s of C in MgCp2, bonded to H and 2 C, and to 2 Mo of the surface; its own record has a doubt; its sort is unchecked against measurements", "r²SCAN": 284.08, "RPBE": 284.12, "PBEsol": 284.23}, {"member": "bare W(110)", "note": "1s of C in MgCp2, bonded to H and 2 C, and to 3 W of the surface; its own record has a doubt; its sort is unchecked against measurements", "r²SCAN": 284.69, "RPBE": 284.74, "PBEsol": 284.86}, {"member": "bare TiN(100)", "note": "1s of C in MgCp2, bonded to H and 2 C, and to Ti of the surface; its own record has a doubt; its sort is unchecked against measurements", "r²SCAN": 284.85, "RPBE": 284.76, "PBEsol": 284.79}], "agreement": {"margin": 0.1, "all methods": {"on_each_member's_sign": {"agree": 8, "disagree": 0}, "on_each_pair's_order": {"agree": 22, "disagree": 0, "too_close_to_tell": 6}}, "RPBE against r²SCAN": {"on_each_member's_sign": {"agree": 8, "disagree": 0}, "on_each_pair's_order": {"agree": 23, "disagree": 0, "too_close_to_tell": 5}, "mean_difference": 0.015, "mean_absolute_difference_as_percent_of_the_mean_size": 0.0, "mean_absolute_difference_in_changes_between_members_as_percent_of_their_mean_size": 7.9}, "PBEsol against r²SCAN": {"on_each_member's_sign": {"agree": 8, "disagree": 0}, "on_each_pair's_order": {"agree": 22, "disagree": 0, "too_close_to_tell": 6}, "mean_difference": 0.0988, "mean_absolute_difference_as_percent_of_the_mean_size": 0.0, "mean_absolute_difference_in_changes_between_members_as_percent_of_their_mean_size": 12.1}}}, {"quantity": "shift from free MgCp2's C bonded to H, 2 C and Mg, in eV", "methods_and_checks": ["Plane-wave PAW DFT in VASP 6.6.1, as the difference of total energies with and without a core hole, corrected on a surface for the hole's periodic images. Each functional takes the same structure, which r²SCAN+rVV10 in our DFT code relaxed, mostly from a learned potential's proposal. Each element's binding energies are tied to one measured line, so the functionals' agreement on their size shows little, and it's their changes between members that test them. The runs have a frozen core, and on our test molecules r²SCAN's 2p shifts of Al, Si, P and S were on average 6 to 7% larger than all-electron PySCF's, by up to 0.6 eV, and some metals' were off by as large a share or more. A small shift whose initial- and final-state parts nearly cancel can be off by a larger one. A member with unlike atoms of an element gives the sort that its note names. Unless the quantity names an element, that atom can be of another element from one member to the next, as the one that binds comes first. Outside metals each face has its own zero, its vacuum level, so a change of binding energy between faces includes that of their potentials, and spectra wouldn't show it as it stands. Members can differ in their site and coverage, and their own records have the known errors."], "members": [{"member": "bare Cu(111)", "note": "1s of C in MgCp2, bonded to H and 2 C, and to Cu of the surface; counted from free MgCp2's C bonded to H, 2 C and Mg; its own record has a doubt; its sort is unchecked against measurements", "r²SCAN": -1.35, "RPBE": -1.5, "PBEsol": -1.33}, {"member": "bare Co(0001)", "note": "1s of C in MgCp2, bonded to H and 2 C, and to 2 Co of the surface; counted from free MgCp2's C bonded to H, 2 C and Mg; its own record has a doubt; its sort is unchecked against measurements", "r²SCAN": -0.32, "RPBE": -0.47, "PBEsol": -0.26}, {"member": "bare Ru(0001)", "note": "1s of C in MgCp2, bonded to H and 2 C, and to 3 Ru of the surface; counted from free MgCp2's C bonded to H, 2 C and Mg; its own record has a doubt; its sort is unchecked against measurements", "r²SCAN": 0.01, "RPBE": -0.1, "PBEsol": 0.12}, {"member": "Ru(0001), with a quarter layer of O in hcp hollows (2×2)", "note": "1s of C in MgCp2, bonded to H and 2 C, and to Ru of the surface; counted from free MgCp2's C bonded to H, 2 C and Mg; its own record has a doubt; its sort is unchecked against measurements", "r²SCAN": -1.3, "RPBE": -1.34, "PBEsol": -1.17}, {"member": "bare Mo(110)", "note": "1s of C in MgCp2, bonded to H and 2 C, and to 3 Mo of the surface; counted from free MgCp2's C bonded to H, 2 C and Mg; its own record has a doubt; its sort is unchecked against measurements", "r²SCAN": -0.39, "RPBE": -0.49, "PBEsol": -0.26}, {"member": "Mo(110), with half a layer of O in threefold hollows (2×1)", "note": "1s of C in MgCp2, bonded to H and 2 C, and to 2 Mo of the surface; counted from free MgCp2's C bonded to H, 2 C and Mg; its own record has a doubt; its sort is unchecked against measurements", "r²SCAN": -0.8, "RPBE": -0.87, "PBEsol": -0.7}, {"member": "bare W(110)", "note": "1s of C in MgCp2, bonded to H and 2 C, and to 3 W of the surface; counted from free MgCp2's C bonded to H, 2 C and Mg; its own record has a doubt; its sort is unchecked against measurements", "r²SCAN": -0.37, "RPBE": -0.47, "PBEsol": -0.3}, {"member": "bare TiN(100)", "note": "1s of C in MgCp2, bonded to H and 2 C, and to Ti of the surface; counted from free MgCp2's C bonded to H, 2 C and Mg; its own record has a doubt; its sort is unchecked against measurements", "r²SCAN": -2.41, "RPBE": -2.51, "PBEsol": -2.38}, {"member": "β-Si₃N₄(0001) with 6.0 NH₂ and 6.0 NH per nm²", "note": "1s of C in MgCp2, bonded to H, 2 C and Mg; counted from free MgCp2's C bonded to H, 2 C and Mg; its own record has a doubt; its sort is unchecked against measurements", "r²SCAN": -1.97, "HSE06": -1.99, "PBEsol": -1.99}, {"member": "hydroxylated α-Al₂O₃(0001), with 15.3 bridging OH per nm²", "note": "1s of C in MgCp2, bonded to H, 2 C and Mg; counted from free MgCp2's C bonded to H, 2 C and Mg; its own record has a doubt; its sort is unchecked against measurements", "r²SCAN": -3.18, "HSE06": -3.21, "PBEsol": -3.14}, {"member": "hydroxylated monoclinic HfO₂(-111), with 2.3 terminal OH and 2.3 bridging OH per nm²", "note": "1s of C in MgCp2, bonded to H, 2 C and Mg, and to Hf of the surface; counted from free MgCp2's C bonded to H, 2 C and Mg; its own record has a doubt; its sort is unchecked against measurements", "r²SCAN": -1.5, "HSE06": -1.5, "PBEsol": -1.51}, {"member": "amorphous SiO₂ with 4.1 OH per nm²", "note": "1s of C in MgCp2, bonded to H, 2 C and Mg; counted from free MgCp2's C bonded to H, 2 C and Mg; its own record has a doubt; its sort is unchecked against measurements", "r²SCAN": -0.78, "HSE06": -0.79, "PBEsol": -0.84}, {"member": "α-cristobalite SiO₂(101) with 4.9 single silanols per nm²", "note": "1s of C in MgCp2, bonded to H, 2 C and Mg; counted from free MgCp2's C bonded to H, 2 C and Mg; its own record has a doubt; its sort is unchecked against measurements", "r²SCAN": -0.48, "HSE06": -0.49, "PBEsol": -0.53}], "agreement": {"margin": 0.1, "all methods": {"on_each_member's_sign": {"agree": 12, "disagree": 0, "too_close_to_tell": 1}, "on_each_pair's_order": {"agree": 72, "disagree": 0, "too_close_to_tell": 6}}, "PBEsol against r²SCAN": {"on_each_member's_sign": {"agree": 12, "disagree": 0, "too_close_to_tell": 1}, "on_each_pair's_order": {"agree": 72, "disagree": 0, "too_close_to_tell": 6}, "mean_difference": 0.0423, "mean_absolute_difference_as_percent_of_the_mean_size": 5.6, "mean_absolute_difference_in_changes_between_members_as_percent_of_their_mean_size": 7.3}, "RPBE against r²SCAN": {"on_each_member's_sign": {"agree": 7, "disagree": 0, "too_close_to_tell": 1}, "on_each_pair's_order": {"agree": 24, "disagree": 0, "too_close_to_tell": 4}, "mean_difference": -0.102, "mean_absolute_difference_as_percent_of_the_mean_size": 11.8, "mean_absolute_difference_in_changes_between_members_as_percent_of_their_mean_size": 4.7}, "HSE06 against r²SCAN": {"on_each_member's_sign": {"agree": 5, "disagree": 0}, "on_each_pair's_order": {"agree": 10, "disagree": 0}, "mean_difference": -0.014, "mean_absolute_difference_as_percent_of_the_mean_size": 0.9, "mean_absolute_difference_in_changes_between_members_as_percent_of_their_mean_size": 1.1}}}, {"quantity": "shift from the substrate's own line, of a surface atom that the species has changed, in eV", "methods_and_checks": ["Plane-wave PAW DFT in VASP 6.6.1, as the difference of total energies with and without a core hole, corrected on a surface for the hole's periodic images. Each functional takes the same structure, which r²SCAN+rVV10 in our DFT code relaxed, mostly from a learned potential's proposal. Each element's binding energies are tied to one measured line, so the functionals' agreement on their size shows little, and it's their changes between members that test them. The runs have a frozen core, and on our test molecules r²SCAN's 2p shifts of Al, Si, P and S were on average 6 to 7% larger than all-electron PySCF's, by up to 0.6 eV, and some metals' were off by as large a share or more. A small shift whose initial- and final-state parts nearly cancel can be off by a larger one. A member with unlike atoms of an element gives the sort that its note names. Unless the quantity names an element, that atom can be of another element from one member to the next, as the one that binds comes first. Outside metals each face has its own zero, its vacuum level, so a change of binding energy between faces includes that of their potentials, and spectra wouldn't show it as it stands. Members can differ in their site and coverage, and their own records have the known errors."], "members": [{"member": "bare Cu(111)", "note": "2p3/2 of surface Cu bonded to 9 Cu, and to C of the species; its own record has a doubt; its sort is unchecked against measurements", "r²SCAN": -0.22, "RPBE": -0.24, "PBEsol": -0.24}, {"member": "bare Co(0001)", "note": "2p3/2 of surface Co bonded to H and 9 Co, and to C of the species; its own record has a doubt; its sort is unchecked against measurements", "r²SCAN": -0.12, "RPBE": -0.16, "PBEsol": -0.18}, {"member": "bare Ru(0001)", "note": "3d5/2 of surface Ru bonded to H and 9 Ru, and to C of the species; its own record has a doubt; its sort is unchecked against measurements", "r²SCAN": -0.28, "RPBE": -0.28, "PBEsol": -0.26}, {"member": "Ru(0001), with a quarter layer of O in hcp hollows (2×2)", "note": "3d5/2 of surface Ru bonded to 9 Ru, and to C of the species; its own record has a doubt; its sort is unchecked against measurements", "r²SCAN": -0.39, "RPBE": -0.36, "PBEsol": -0.33}, {"member": "bare Mo(110)", "note": "3d5/2 of surface Mo bonded to 10 Mo, and to 2 C and Mg of the species; its own record has a doubt; its sort is unchecked against measurements", "r²SCAN": -0.09, "RPBE": -0.1, "PBEsol": -0.1}, {"member": "Mo(110), with half a layer of O in threefold hollows (2×1)", "note": "3d5/2 of surface Mo bonded to O and 10 Mo, and to C of the species; its own record has a doubt; its sort is unchecked against measurements", "r²SCAN": 0.25, "RPBE": 0.2, "PBEsol": 0.2}, {"member": "bare W(110)", "note": "4f7/2 of surface W bonded to 10 W, and to 2 C of the species; its own record has a doubt; its sort is unchecked against measurements", "r²SCAN": -0.07, "RPBE": -0.08, "PBEsol": -0.07}, {"member": "bare TiN(100)", "note": "2p3/2 of surface Ti bonded to 5 N, and to C of the species; its own record has a doubt; its sort is unchecked against measurements", "r²SCAN": 0.13, "RPBE": 0.09, "PBEsol": 0.09}, {"member": "β-Si₃N₄(0001) with 6.0 NH₂ and 6.0 NH per nm²", "note": "1s of surface N bonded to 2 H and Si, and to Mg of the species; its own record has a doubt; its sort is unchecked against measurements", "r²SCAN": 2.05, "HSE06": 2.05, "PBEsol": 1.88}, {"member": "hydroxylated α-Al₂O₃(0001), with 15.3 bridging OH per nm²", "note": "1s of surface O bonded to H and 2 Al, and to Mg of the species; its own record has a doubt; its sort is unchecked against measurements", "r²SCAN": 1.59, "HSE06": 1.59, "PBEsol": 1.45}, {"member": "hydroxylated monoclinic HfO₂(-111), with 2.3 terminal OH and 2.3 bridging OH per nm²", "note": "4f7/2 of surface Hf bonded to 6 O, and to C of the species; its own record has a doubt; its sort is unchecked against measurements", "r²SCAN": 0.0, "HSE06": 0.01, "PBEsol": 0.02}, {"member": "amorphous SiO₂ with 4.1 OH per nm²", "note": "1s of surface O bonded to H and Si, and to Mg of the species; its own record has a doubt; its sort is unchecked against measurements", "r²SCAN": 0.17, "HSE06": 0.18, "PBEsol": 0.15}, {"member": "α-cristobalite SiO₂(101) with 4.9 single silanols per nm²", "note": "1s of surface O bonded to H and Si, and to Mg of the species; its own record has a doubt; its sort is unchecked against measurements", "r²SCAN": 0.88, "HSE06": 0.87, "PBEsol": 0.84}], "agreement": {"margin": 0.1, "all methods": {"on_each_member's_sign": {"agree": 9, "disagree": 0, "too_close_to_tell": 4}, "on_each_pair's_order": {"agree": 65, "disagree": 0, "too_close_to_tell": 13}}, "PBEsol against r²SCAN": {"on_each_member's_sign": {"agree": 9, "disagree": 0, "too_close_to_tell": 4}, "on_each_pair's_order": {"agree": 65, "disagree": 0, "too_close_to_tell": 13}, "mean_difference": -0.0346, "mean_absolute_difference_as_percent_of_the_mean_size": 10.4, "mean_absolute_difference_in_changes_between_members_as_percent_of_their_mean_size": 9.0}, "RPBE against r²SCAN": {"on_each_member's_sign": {"agree": 5, "disagree": 0, "too_close_to_tell": 3}, "on_each_pair's_order": {"agree": 22, "disagree": 0, "too_close_to_tell": 6}, "mean_difference": -0.0175, "mean_absolute_difference_as_percent_of_the_mean_size": 12.9, "mean_absolute_difference_in_changes_between_members_as_percent_of_their_mean_size": 12.3}, "HSE06 against r²SCAN": {"on_each_member's_sign": {"agree": 4, "disagree": 0, "too_close_to_tell": 1}, "on_each_pair's_order": {"agree": 10, "disagree": 0}, "mean_difference": 0.002, "mean_absolute_difference_as_percent_of_the_mean_size": 0.6, "mean_absolute_difference_in_changes_between_members_as_percent_of_their_mean_size": 0.9}}}, {"quantity": "Mg 2p3/2 binding energy from the clean face's vacuum level, in eV", "methods_and_checks": ["Plane-wave PAW DFT in VASP 6.6.1, as the difference of total energies with and without a core hole, corrected on a surface for the hole's periodic images. Each functional takes the same structure, which r²SCAN+rVV10 in our DFT code relaxed, mostly from a learned potential's proposal. Each element's binding energies are tied to one measured line, so the functionals' agreement on their size shows little, and it's their changes between members that test them. The runs have a frozen core, and on our test molecules r²SCAN's 2p shifts of Al, Si, P and S were on average 6 to 7% larger than all-electron PySCF's, by up to 0.6 eV, and some metals' were off by as large a share or more. A small shift whose initial- and final-state parts nearly cancel can be off by a larger one. A member with unlike atoms of an element gives the sort that its note names. Unless the quantity names an element, that atom can be of another element from one member to the next, as the one that binds comes first. Outside metals each face has its own zero, its vacuum level, so a change of binding energy between faces includes that of their potentials, and spectra wouldn't show it as it stands. Members can differ in their site and coverage, and their own records have the known errors."], "members": [{"member": "β-Si₃N₄(0001) with 6.0 NH₂ and 6.0 NH per nm²", "note": "2p3/2 of Mg in MgCp2, bonded to 7 C, and to N of the surface; its own record has a doubt; its sort is unchecked against measurements", "r²SCAN": 54.72, "HSE06": 54.75, "PBEsol": 54.51}, {"member": "hydroxylated α-Al₂O₃(0001), with 15.3 bridging OH per nm²", "note": "2p3/2 of Mg in MgCp2, bonded to 3 C, and to 3 O of the surface; its own record has a doubt; its sort is unchecked against measurements", "r²SCAN": 53.83, "HSE06": 53.9, "PBEsol": 53.64}, {"member": "hydroxylated monoclinic HfO₂(-111), with 2.3 terminal OH and 2.3 bridging OH per nm²", "note": "2p3/2 of Mg in MgCp2, bonded to 6 C, and to 2 O of the surface; its own record has a doubt; its sort is unchecked against measurements", "r²SCAN": 55.4, "HSE06": 55.46, "PBEsol": 55.17}, {"member": "amorphous SiO₂ with 4.1 OH per nm²", "note": "2p3/2 of Mg in MgCp2, bonded to 6 C, and to 2 O of the surface; its own record has a doubt; its sort is unchecked against measurements", "r²SCAN": 56.26, "HSE06": 56.32, "PBEsol": 56.02}, {"member": "α-cristobalite SiO₂(101) with 4.9 single silanols per nm²", "note": "2p3/2 of Mg in MgCp2, bonded to 7 C, and to O of the surface; its own record has a doubt; its sort is unchecked against measurements", "r²SCAN": 56.4, "HSE06": 56.45, "PBEsol": 56.21}], "agreement": {"margin": 0.1, "all methods": {"on_each_member's_sign": {"agree": 5, "disagree": 0}, "on_each_pair's_order": {"agree": 10, "disagree": 0}}, "HSE06 against r²SCAN": {"on_each_member's_sign": {"agree": 5, "disagree": 0}, "on_each_pair's_order": {"agree": 10, "disagree": 0}, "mean_difference": 0.054, "mean_absolute_difference_as_percent_of_the_mean_size": 0.1, "mean_absolute_difference_in_changes_between_members_as_percent_of_their_mean_size": 1.3}, "PBEsol against r²SCAN": {"on_each_member's_sign": {"agree": 5, "disagree": 0}, "on_each_pair's_order": {"agree": 10, "disagree": 0}, "mean_difference": -0.212, "mean_absolute_difference_as_percent_of_the_mean_size": 0.4, "mean_absolute_difference_in_changes_between_members_as_percent_of_their_mean_size": 2.1}}}, {"quantity": "C 1s binding energy from the clean face's vacuum level, in eV", "methods_and_checks": ["Plane-wave PAW DFT in VASP 6.6.1, as the difference of total energies with and without a core hole, corrected on a surface for the hole's periodic images. Each functional takes the same structure, which r²SCAN+rVV10 in our DFT code relaxed, mostly from a learned potential's proposal. Each element's binding energies are tied to one measured line, so the functionals' agreement on their size shows little, and it's their changes between members that test them. The runs have a frozen core, and on our test molecules r²SCAN's 2p shifts of Al, Si, P and S were on average 6 to 7% larger than all-electron PySCF's, by up to 0.6 eV, and some metals' were off by as large a share or more. A small shift whose initial- and final-state parts nearly cancel can be off by a larger one. A member with unlike atoms of an element gives the sort that its note names. Unless the quantity names an element, that atom can be of another element from one member to the next, as the one that binds comes first. Outside metals each face has its own zero, its vacuum level, so a change of binding energy between faces includes that of their potentials, and spectra wouldn't show it as it stands. Members can differ in their site and coverage, and their own records have the known errors."], "members": [{"member": "β-Si₃N₄(0001) with 6.0 NH₂ and 6.0 NH per nm²", "note": "1s of C in MgCp2, bonded to H, 2 C and Mg; its own record has a doubt; its sort is unchecked against measurements", "r²SCAN": 288.0, "HSE06": 288.02, "PBEsol": 288.09}, {"member": "hydroxylated α-Al₂O₃(0001), with 15.3 bridging OH per nm²", "note": "1s of C in MgCp2, bonded to H, 2 C and Mg; its own record has a doubt; its sort is unchecked against measurements", "r²SCAN": 286.79, "HSE06": 286.8, "PBEsol": 286.94}, {"member": "hydroxylated monoclinic HfO₂(-111), with 2.3 terminal OH and 2.3 bridging OH per nm²", "note": "1s of C in MgCp2, bonded to H, 2 C and Mg, and to Hf of the surface; its own record has a doubt; its sort is unchecked against measurements", "r²SCAN": 288.47, "HSE06": 288.51, "PBEsol": 288.57}, {"member": "amorphous SiO₂ with 4.1 OH per nm²", "note": "1s of C in MgCp2, bonded to H, 2 C and Mg; its own record has a doubt; its sort is unchecked against measurements", "r²SCAN": 289.19, "HSE06": 289.22, "PBEsol": 289.24}, {"member": "α-cristobalite SiO₂(101) with 4.9 single silanols per nm²", "note": "1s of C in MgCp2, bonded to H, 2 C and Mg; its own record has a doubt; its sort is unchecked against measurements", "r²SCAN": 289.49, "HSE06": 289.52, "PBEsol": 289.55}], "agreement": {"margin": 0.1, "all methods": {"on_each_member's_sign": {"agree": 5, "disagree": 0}, "on_each_pair's_order": {"agree": 10, "disagree": 0}}, "HSE06 against r²SCAN": {"on_each_member's_sign": {"agree": 5, "disagree": 0}, "on_each_pair's_order": {"agree": 10, "disagree": 0}, "mean_difference": 0.026, "mean_absolute_difference_as_percent_of_the_mean_size": 0.0, "mean_absolute_difference_in_changes_between_members_as_percent_of_their_mean_size": 1.1}, "PBEsol against r²SCAN": {"on_each_member's_sign": {"agree": 5, "disagree": 0}, "on_each_pair's_order": {"agree": 10, "disagree": 0}, "mean_difference": 0.09, "mean_absolute_difference_as_percent_of_the_mean_size": 0.0, "mean_absolute_difference_in_changes_between_members_as_percent_of_their_mean_size": 3.6}}}]}